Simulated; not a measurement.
{"formula": "HfNiPtCu", "space_group": "I-4m2", "property": "plasma frequency and Fermi velocity", "method": {"name": "r²SCAN", "program": "The DFT code and BoltzTraP2 26.3.1", "known_error": "In our tests on 28 metals, its plasma frequencies missed the measured ones by 13% in the median and were mostly too high, most of all in the magnets Fe and FeSn, at 1.7 and 2.6 times the measured."}, "notes": ["BoltzTraP2 interpolated the bands from 301 irreducible k-points. The sums over the Fermi surface are at 300 K, without spin–orbit coupling. The plasma frequency is Drude's, unscreened. All electrons are taken to have one mean free path λ, which isn't calculated. Correlations that make electrons heavier are left out."], "structure": {"cell": {"a": 3.871, "c": 7.649}, "sites": [["Hf", "2a", 0, 0, 0], ["Ni", "2c", 0, 0.5, 0.25], ["Pt", "2d", 0, 0.5, 0.75], ["Cu", "2b", 0, 0, 0.5]], "relaxed_in": "r²SCAN", "starting_structure": "a calculated one from the Alexandria database"}, "values": {"plasma_frequency_eV": 4.68, "rms_fermi_velocity_1e5_m_per_s": 5.8, "resistivity_times_mean_free_path_1e-16_ohm_m2": 13.8, "lowest_plasma_frequency_eV": 4.21, "highest_plasma_frequency_eV": 5.49, "resistivity_times_mean_free_path_along_best_axis_1e-16_ohm_m2": 9.81, "resistivity_times_mean_free_path_along_worst_axis_1e-16_ohm_m2": 17.3}, "ground_state": {"method": "r²SCAN", "program": "dft", "energy_above_hull_meV_per_atom": 39, "magnetic_order": "none"}, "notes_on_the_results": {"notes": ["The plasma frequency is 4.21 eV in the ab plane and 5.49 along c, with a root mean square of 4.68. On their own k-mesh, these sums have 0.36 states per eV and atom at the Fermi level.", "The resistivity times λ is 17.3 × 10⁻¹⁶ Ω m² in the ab plane and 9.81 along c, with a harmonic mean of 13.8."]}, "run_times": {"this_property": ["r²SCAN single point with band energies, 3 runs (4 atoms, 800 k-points): from 13 s (bands at 117 k-points) to 21 s (bands at 320 k-points) on 4 vCPUs (AMD EPYC), summing to 52 s.", "BoltzTraP2, band interpolation and Boltzmann transport, 2 runs (4 atoms, 3 bands): 10 s (117 irreducible k-points) and 10 s (301 irreducible k-points) on 4 vCPUs (AMD EPYC).", "Together these used 4.8 vCPU-minutes."]}}